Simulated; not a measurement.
{"property": "hyperfine couplings of a paramagnetic defect, as ESR and ENDOR would see them", "host": "4H-SiC", "formula": "SiC", "defect": "C on a site of Si next to P on a site of Si", "symbol": "C_Si–P_Si", "charge": 0, "spin_S": "1/2", "lies_on": "the quasi-cubic site of Si and the quasi-cubic site of Si", "method": "Every coupling is calculated by DFT, and not measured, in the plane-wave PAW program VASP 6.6.1 (a patched build), with the tensors as in Szász, Hornos, Marsman and Gali (Phys. Rev. B 88, 075202). Each is under its method's name: the screened hybrid HSE06; DD-PBE0, an unscreened hybrid with a share of 1/ε∞ = 0.151 of exact exchange (with ε∞ from r²SCAN in our DFT code); the meta-GGA r²SCAN; or the GGA PBEsol. With less exact exchange a trapped carrier tends to spread further. The cell has 160 sites, on r²SCAN's lattice from our DFT code, with the Γ point alone, a cutoff of 400 eV and the PAW files C, P_GW and Si_GW. The starting structure and the spin came from an earlier search over sites, shapes and spins, in r²SCAN and HSE06 in our DFT code. HSE06 relaxed it at that spin, aiming at forces under 0.05 eV/Å. Each method was then made self-consistent at that one structure and spin, from HSE06's orbitals. To show the one k-point's error, which is probably smaller in the hybrids, PBEsol was also run on a 2×2×2 Monkhorst–Pack mesh. The contact term includes VASP's perturbative term for the core's polarisation at C, which VASP finds with a GGA's potential in every method. It leaves out the frozen core's polarisation at P and Si. The calculation is scalar-relativistic, with no spin–orbit coupling, and so has no g shift and no orbital term. It has no vibrations either. Nuclear spins, moments and abundances are from EasySpin's table, after Stone (IAEA INDC(NDS)-0658 and 0650).", "lab_check": "For nuclei other than transition-metal guests' own, the method passed its check against 73 measured couplings of 45 centres: HSE06's median error in a coupling's size was 7%, with 65 within 30%. DD-PBE0's was 7%, r²SCAN's 10% and PBEsol's 19%. HSE06's median error in 16 measured quadrupole couplings' sizes was 8%, and 58 of 71 centres had the point group of their source's model. Signs weren't checked, and many of the measured values were read from abstracts or from others' tables. Another 8 measured centres have no finished calculation.", "known_error": "In tests in HSE06 on a few centres, the largest coupling of the atom with the most spin changed by up to 7% in a cell twice as large (5 centres, in SiC, AlN, Si₃N₄ and HfO₂), by up to 3% with a higher cutoff and finer grids (9 centres), and by under 1% when relaxed further (10). In the first two of those tests, weaker couplings changed by up to 11% and 6%. All of those were at the Γ point. For five more centres in smaller cells of InGaZnO₄, In₂O₃ and ZnO, three of them at a mean-value point, the higher cutoff and finer grids changed none by over 4%. In narrower gaps the spin reaches further, and the errors are larger: for Se⁺ in Si, in PBEsol, 512 sites on a mesh changed the nearest Si's coupling by about 20%, and a weaker one by over a factor of two. Each PAW file was tested on a few small radicals or free ions, against all-electron X2C in PySCF in the same functional, with the coupling's operator by our own code. Each isotope below has VASP's error in a for the worst test with s-like spin, and for the worst with pure p or d spin, whose a comes from polarisation alone, where there was such a test. Those errors are percentages of the all-electron HSE06 value, and a positive one lies on the side away from zero. With p or d spin, much of r²SCAN's and PBEsol's difference from HSE06 in a is this error in the core's treatment, so b and the atoms' spins compare the functionals more fairly. The field gradients weren't tested in that way. Quadrupole couplings of B, Zn, Ga, Ge and In may be somewhat off. Searching 61 defects again, with three times the random moves, found a lower state at 7 of their 183 stable charges (4%).", "definitions": "Couplings are for H = S·A·I, with the state's whole spin S, and include the sign of the isotope's magnetic moment. The isotropic part a is the contact term. The axial part b is half of the dipolar principal value of largest size, so an axial tensor has a + 2b along its axis and a − b across it. At g = 2, 28.0 MHz splits a line by 1 mT. Vzz is the electric field gradient's principal value of largest size, and η is |Vxx − Vyy|/|Vzz|. In the methods other than HSE06, b and Vzz are from the principal values whose axes lie nearest to HSE06's. An atom's spin is the net spin, in electrons, of all the space that is nearer to it than to any other atom, so a vacancy's is shared among its neighbours. The parts by angular momentum are those within its PAW sphere, which misses much of a diffuse orbital and can take in some of a neighbour's. Places are in Å from the defect's middle. They and the axes are in the Cartesian frame of the primitive cell below. A small v is a vacancy.", "notes": ["In the search this charge was never the lowest, at any Fermi level in the gap, so it would be seen only out of equilibrium, as after light or irradiation."], "structure_in_HSE06": {"in_words": "One C lies 0.52 Å from a 4-fold site of Si, with 3 C at 1.56 to 1.57 Å. One P lies on a 4-fold site of Si, with 4 C at 1.71 to 1.84 Å. Those two atoms are 3.53 Å apart.", "atoms_as_element_x_y_z_spin": ["C 0.75 1.59 0.11 0.56", "P -0.75 -1.59 -0.11 0.00", "C -0.60 1.97 -0.59 0.01", "C 2.10 1.97 -0.59 0.01", "C 0.75 1.20 1.63 0.01", "C 0.68 -0.91 -0.74 0.04", "C -0.83 -3.33 -0.67 0.00", "C -2.26 -0.72 -0.67 0.01", "C -0.79 -1.56 1.73 0.01"]}, "spin_on_all_atoms_by_element": {"HSE06": {"C": 0.74, "P": 0.0, "Si": 0.25}, "DD-PBE0": {"C": 0.73, "P": 0.01, "Si": 0.27}, "r²SCAN": {"C": 0.74, "P": 0.01, "Si": 0.26}, "PBEsol": {"C": 0.69, "P": 0.01, "Si": 0.31}, "PBEsol on the mesh": {"C": 0.7, "P": 0.01, "Si": 0.29}}, "isotopes": {"¹³C": {"I": "1/2", "γ/2π_MHz/T": 10.708, "natural_abundance_percent": 1.07, "tests_on_radicals": {"with s-like spin": {"all_electron_a_in_HSE06_MHz": 288, "VASP's_error_percent": {"HSE06": 1, "r²SCAN": 9, "PBEsol": 5}}, "with pure p spin": {"all_electron_a_in_HSE06_MHz": 83.2, "VASP's_error_percent": {"HSE06": 5, "r²SCAN": 40, "PBEsol": 19}}, "VASP's_error_in_b_in_HSE06_percent": 3}}, "³¹P": {"I": "1/2", "γ/2π_MHz/T": 17.251, "natural_abundance_percent": 100.0, "tests_on_radicals": {"with s-like spin": {"all_electron_a_in_HSE06_MHz": 1159, "VASP's_error_percent": {"HSE06": 2, "r²SCAN": -4, "PBEsol": 3}}, "with pure p spin": {"all_electron_a_in_HSE06_MHz": 131, "VASP's_error_percent": {"HSE06": 14, "r²SCAN": -21, "PBEsol": 31}}, "VASP's_error_in_b_in_HSE06_percent": -1}}, "²⁹Si": {"I": "1/2", "γ/2π_MHz/T": -8.465, "natural_abundance_percent": 4.6832, "tests_on_radicals": {"with s-like spin": {"all_electron_a_in_HSE06_MHz": -416, "VASP's_error_percent": {"HSE06": 1, "r²SCAN": -5, "PBEsol": 2}}, "with pure p spin": {"all_electron_a_in_HSE06_MHz": -145, "VASP's_error_percent": {"HSE06": 3, "r²SCAN": -15, "PBEsol": 8}}, "VASP's_error_in_b_in_HSE06_percent": -1}}}, "about_the_shells": "No symmetry was imposed on the runs. The approximate point group has those of the crystal's operations that keep the nearby atoms within 0.07 Å (0.2 Å in a flexible network, if its bonds match), and the main spins and their couplings within 15%, in HSE06 or on a mesh if one was run. Spins and tensors are averaged over it, since the supercell and its k-point often have less symmetry than the defect. Where they split like nuclei by more than that, the group found is too low. A shell is the nuclei of one element that lie about as far from the defect's middle and whose principal values match within about 5% of the largest, by symmetry or by chance. Its values are their mean, and its place, neighbours and axis are those of one of them. Only the defect's own atoms, those with the most spin and the most strongly coupled are given, and none that lies nearly as close to the defect's image in the next cell. The values are for one frozen structure, whose spin can be gathered on fewer atoms than ESR finds. A real centre that hops or tunnels between like distortions shows their average, and one on another of the host's sites may differ.", "approximate_point_group": "C1", "shells": [{"nucleus": "¹³C", "count": 1, "role": "the defect's own and the one with the most spin in HSE06", "place_Å": "0.75 1.59 0.11", "neighbours": "3 C at 1.56 to 1.57 Å", "spin_on_each_atom": {"HSE06": 0.563, "DD-PBE0": 0.531, "r²SCAN": 0.572, "PBEsol": 0.44, "PBEsol on the mesh": 0.441}, "spin_in_its_sphere_in_HSE06": {"s": 0.029, "p": 0.327}, "isotropic_a_MHz": {"HSE06": 127, "DD-PBE0": 111, "r²SCAN": 179, "PBEsol": 81.6, "PBEsol on the mesh": 80.7}, "core's_part_of_a_in_HSE06_MHz": -72.3, "axial_b_MHz": {"HSE06": 59.9, "DD-PBE0": 57.1, "r²SCAN": 63.6, "PBEsol": 47.2, "PBEsol on the mesh": 47.4}, "principal_values_in_HSE06_MHz": [247, 66.8, 66.7], "axis_of_b_in_HSE06": "0.01 0.94 0.34"}, {"nucleus": "³¹P", "count": 1, "role": "the defect's own", "place_Å": "-0.75 -1.59 -0.11", "from_the_nearest_atom_with_the_most_spin_Å": 3.53, "neighbours": "4 C at 1.71 to 1.84 Å", "spin_on_each_atom": {"HSE06": 0.004, "DD-PBE0": 0.005, "r²SCAN": 0.005, "PBEsol": 0.006, "PBEsol on the mesh": 0.008}, "spin_in_its_sphere_in_HSE06": {"d": 0.003}, "isotropic_a_MHz": {"HSE06": -7.81, "DD-PBE0": -7.42, "r²SCAN": -8.26, "PBEsol": -6.93, "PBEsol on the mesh": -5.96}, "axial_b_MHz": {"HSE06": -0.49, "DD-PBE0": -0.5, "r²SCAN": -0.62, "PBEsol": -0.49, "PBEsol on the mesh": -0.69}, "principal_values_in_HSE06_MHz": [-8.78, -7.8, -6.83]}, {"nucleus": "²⁹Si", "count": 1, "place_Å": "-0.76 3.78 -0.05", "from_the_nearest_atom_with_the_most_spin_Å": 2.67, "neighbours": "4 C at 1.88 to 1.89 Å", "spin_on_each_atom": {"HSE06": 0.038, "DD-PBE0": 0.039, "r²SCAN": 0.037, "PBEsol": 0.041, "PBEsol on the mesh": 0.033}, "spin_in_its_sphere_in_HSE06": {"s": 0.007, "p": 0.008, "d": 0.006}, "isotropic_a_MHz": {"PBEsol": -62.0, "PBEsol on the mesh": -41.4}, "axial_b_MHz": {"HSE06": -3.28, "DD-PBE0": -3.19, "r²SCAN": -3.47, "PBEsol": -2.85, "PBEsol on the mesh": -2.24}, "principal_values_in_HSE06_MHz": [-72.1, -62.9, -61.7], "axis_of_b_in_HSE06": "0.40 0.76 0.51"}, {"nucleus": "²⁹Si", "count": 1, "place_Å": "2.26 3.79 -0.05", "from_the_nearest_atom_with_the_most_spin_Å": 2.67, "neighbours": "4 C at 1.88 to 1.90 Å", "spin_on_each_atom": {"HSE06": 0.034, "DD-PBE0": 0.034, "r²SCAN": 0.032, "PBEsol": 0.034, "PBEsol on the mesh": 0.036}, "spin_in_its_sphere_in_HSE06": {"s": 0.006, "p": 0.007, "d": 0.007}, "isotropic_a_MHz": {"PBEsol": -39.9, "PBEsol on the mesh": -53.8}, "axial_b_MHz": {"HSE06": -3.14, "DD-PBE0": -2.99, "r²SCAN": -3.28, "PBEsol": -2.49, "PBEsol on the mesh": -2.63}, "principal_values_in_HSE06_MHz": [-57.7, -48.9, -47.7], "axis_of_b_in_HSE06": "-0.42 0.82 0.39"}, {"nucleus": "¹³C", "count": 1, "place_Å": "0.68 -0.91 -0.74", "from_the_nearest_atom_with_the_most_spin_Å": 2.64, "neighbours": "1 P at 1.71 Å and 2 Si at 1.82 to 1.83 Å", "spin_on_each_atom": {"HSE06": 0.04, "DD-PBE0": 0.041, "r²SCAN": 0.037, "PBEsol": 0.046, "PBEsol on the mesh": 0.05}, "spin_in_its_sphere_in_HSE06": {"s": 0.006, "p": 0.017}, "isotropic_a_MHz": {"HSE06": 42.1, "DD-PBE0": 42.2, "r²SCAN": 43.8, "PBEsol": 43.4, "PBEsol on the mesh": 37.5}, "core's_part_of_a_in_HSE06_MHz": -2.53, "axial_b_MHz": {"HSE06": 3.48, "DD-PBE0": 3.57, "r²SCAN": 3.35, "PBEsol": 3.73, "PBEsol on the mesh": 4.23}, "principal_values_in_HSE06_MHz": [49.1, 38.7, 38.5], "axis_of_b_in_HSE06": "0.07 0.85 0.52"}, {"nucleus": "²⁹Si", "count": 1, "place_Å": "0.75 2.92 2.43", "from_the_nearest_atom_with_the_most_spin_Å": 2.68, "neighbours": "4 C at 1.88 to 1.90 Å", "spin_on_each_atom": {"HSE06": 0.032, "DD-PBE0": 0.033, "r²SCAN": 0.031, "PBEsol": 0.033, "PBEsol on the mesh": 0.033}, "spin_in_its_sphere_in_HSE06": {"s": 0.005, "p": 0.005, "d": 0.007}, "isotropic_a_MHz": {"HSE06": -41.7, "DD-PBE0": -39.0, "r²SCAN": -43.7, "PBEsol": -31.0, "PBEsol on the mesh": -34.7}, "axial_b_MHz": {"HSE06": -2.67, "DD-PBE0": -2.53, "r²SCAN": -2.83, "PBEsol": -2.07, "PBEsol on the mesh": -2.05}, "principal_values_in_HSE06_MHz": [-47.1, -39.6, -38.6], "axis_of_b_in_HSE06": "-0.08 0.99 -0.15"}, {"nucleus": "²⁹Si", "count": 1, "place_Å": "-2.23 1.10 -0.05", "from_the_nearest_atom_with_the_most_spin_Å": 3.03, "neighbours": "4 C at 1.88 to 1.93 Å", "spin_on_each_atom": {"HSE06": 0.015, "DD-PBE0": 0.016, "r²SCAN": 0.016, "PBEsol": 0.017, "PBEsol on the mesh": 0.017}, "spin_in_its_sphere_in_HSE06": {"s": 0.002, "p": 0.004, "d": 0.002}, "isotropic_a_MHz": {"PBEsol": -26.2, "PBEsol on the mesh": -19.1}, "axial_b_MHz": {"HSE06": -1.65, "DD-PBE0": -1.61, "r²SCAN": -1.76, "PBEsol": -1.44, "PBEsol on the mesh": -1.68}, "principal_values_in_HSE06_MHz": [-25.9, -21.4, -20.6], "axis_of_b_in_HSE06": "0.76 0.06 -0.65"}, {"nucleus": "¹³C", "count": 1, "place_Å": "-0.60 1.97 -0.59", "from_the_nearest_atom_with_the_most_spin_Å": 1.56, "neighbours": "1 C at 1.56 Å and 3 Si at 1.89 to 1.95 Å", "spin_on_each_atom": {"HSE06": 0.009, "DD-PBE0": 0.012, "r²SCAN": 0.004, "PBEsol": 0.018, "PBEsol on the mesh": 0.021}, "spin_in_its_sphere_in_HSE06": {"s": -0.004, "p": -0.011}, "isotropic_a_MHz": {"HSE06": -22.2, "DD-PBE0": -19.8, "r²SCAN": -20.3, "PBEsol": -15.1, "PBEsol on the mesh": -11.5}, "core's_part_of_a_in_HSE06_MHz": 1.71, "axial_b_MHz": {"HSE06": 1.08, "DD-PBE0": 1.12, "r²SCAN": 0.93, "PBEsol": 1.26, "PBEsol on the mesh": 1.45}, "principal_values_in_HSE06_MHz": [-24.3, -22.3, -20.1]}], "agreement_between_methods": {"about": "Each is against HSE06. The overlap is 1 − Σ|s − s′|/Σ(|s| + |s′|) over all atoms, and is 1 where their spins are the same. The counts and the mean are over the shells above that have a principal value of 5 MHz or more in HSE06, and the mean is of the changes' sizes, in the principal value whose axis lies nearest to that of HSE06's largest.", "DD-PBE0": {"overlap_of_the_atoms'_spins": 0.97, "shells_with_the_same_sign_of_a": "8 of 8", "same_strongest_shell": true, "mean_change_in_the_largest_principal_value_percent": 5}, "r²SCAN": {"overlap_of_the_atoms'_spins": 0.98, "shells_with_the_same_sign_of_a": "8 of 8", "same_strongest_shell": true, "mean_change_in_the_largest_principal_value_percent": 8}, "PBEsol": {"overlap_of_the_atoms'_spins": 0.88, "shells_with_the_same_sign_of_a": "8 of 8", "same_strongest_shell": true, "mean_change_in_the_largest_principal_value_percent": 17}}, "host_crystal": {"space_group": "P6_3mc", "primitive_cell_Å": ["3.0779 0.0000 0.0000", "-1.5390 2.6655 0.0000", "0.0000 0.0000 10.0772"], "supercell_matrix": [[0, 4, 0], [2, -1, -1], [-5, -2, 0]], "nearest_image_Å": 12.3}, "run_times": ["a rough start in PBEsol or PBEsol+U, an HSE06 relaxation, and the couplings in HSE06 and then in the three other methods, and in PBEsol on a mesh, in VASP (160 atoms): 3,761 s on 16 vCPUs (AMD EPYC)."]}